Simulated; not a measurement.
{"formula": "IrGe", "space_group": "Pnma", "property": "pair of antisites", "of": {"defect": "Ge and Ir on each other's sites", "charge": 0}, "method": {"name": "r²SCAN supercell, relaxed in a fixed cell", "program": "dft", "known_error": "It wasn't checked against measurement; in seven tests a larger cell changed it by up to 0.34 eV, and may change it by more where the two atoms aren't neighbours or leave their sites."}, "notes": ["Two nearby atoms of unlike elements, from among Ge and Ir, were exchanged in a supercell of 64 atoms that repeats every 11.0 Å, and all atoms were relaxed in the fixed cell.", "The values leave out spin–orbit coupling."], "caution": "The crystal's structure or ground state is in some doubt; see the notes after the results.", "structure": {"cell": {"a": 5.569, "b": 3.577, "c": 6.278}, "sites": [["Ir", "4c", 0.0013, 0.25, 0.2094], ["Ge", "4c", 0.1935, 0.25, 0.5785]], "relaxed_in": "r²SCAN", "starting_structure": "a measured one from the Crystallography Open Database"}, "values": {"energy_to_exchange_two_nearby_atoms_eV": 2.89}, "ground_state": {"method": "r²SCAN", "program": "dft", "energy_above_hull_meV_per_atom": 0, "magnetic_order": "none"}, "notes_on_the_results": {"notes": ["The cheapest pair is Ge–Ir (2.55 Å), whose exchange takes 2.89 eV.", "The mean distance to the atoms that were nearest to each site goes from 2.53 to 2.65 Å with Ir on Ge's site (1 Ge and 5 Ir, which end at 2.39 to 2.83 Å) and from 2.53 to 2.69 Å with Ge on Ir's site (1 Ir and 5 Ge, which end at 2.39 to 3.02 Å). The distances that shorten by 0.4 Å or more, to under 3.6 Å, are 2 Ge–Ir from 2.97 to 2.52 Å, 2 Ge–Ir from 3.18 to 2.55 Å, 1 Ir–Ir from 3.58 to 3.02 Å, 1 Ir–Ir from 4.26 to 3.42 Å and 1 Ge–Ge from 4.10 to 3.50 Å. Besides, 1 Ge and 1 Ir move by 0.7 to 0.8 Å.", "A learned potential (PET-OMat) gave DFT its first guesses, and found no other low minimum by pushing the atoms around this pair, leaving aside any in which it goes back. Also relaxed: Ge–Ir (2.48 Å), 0.01 eV higher; Ge–Ir (2.49 Å), 0.10 eV higher; Ge–Ir (2.60 Å), 0.36 eV higher.", "The remaining notes are on the crystal's structure and ground state.", "Learned potentials relaxed some other structures of this formula and put them higher, and DFT didn't calculate them, so one may still be lower."]}, "run_times": {"this_property": ["The learned potential PET-OMat, relaxations of a supercell with an antisite pair (64 atoms, 4 defect positions): 33 s on 16 vCPUs (AMD EPYC).", "r²SCAN relaxation in a fixed cell, 5 runs (64 atoms, 16 k-points): from 60 s (5 steps) to 1.9 min (7 steps) on 16 vCPUs (AMD EPYC), summing to 7.3 min.", "r²SCAN single point, 12 runs: from 10 s (8 atoms, 1,152 k-points) to 5.5 min (64 atoms, 144 k-points) on 16 vCPUs (AMD EPYC), summing to 26 min.", "r²SCAN single point (8 atoms, 128 k-points): 8 s on 4 vCPUs (AMD EPYC).", "Together these used 9.0 vCPU-hours.", "Its runs, timed or not, include those on the perfect crystal."]}}